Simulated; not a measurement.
{"formula": "NiV2O6·4H2O", "space_group": "C2/c", "property": "refractive index and optical absorption", "method": {"name": "r²SCAN+U by independent particles, moved to HSE06's gap, without excitons, local fields, phonons or spin–orbit coupling", "program": "dft", "known_error": "We have no test on magnets, and in our tests on 54 other crystals with direct gaps over 1.2 eV, it missed the refractive index measured below the gap by 3% on average."}, "notes": ["In a magnet one shift for all transitions is crude, and those within an ion's own shell, which colour many such crystals, are missing.", "The onsets share the error of HSE06's gap. In our tests on 44 magnetic insulators of 3d metals, HSE06 missed the measured gap, mostly an edge of absorption, by 0.7 eV on average, and was usually too wide.", "Coordinates of k are in the reciprocal axes of the conventional cell.", "The remaining notes are on the crystal's structure and ground state.", "In our tests on oxides of divalent Mn or Ni, the gap in r²SCAN with a U was mostly too narrow, by up to 1.8 eV.", "r²SCAN+U can choose the wrong magnetic order, or give one to a crystal that really has none."], "caution": "The crystal's structure or ground state is in some doubt; see the notes after the results.", "values": {"refractive_index_at_long_wavelengths": 1.86, "electronic_permittivity": 3.45, "refractive_index_at_589_nm": 1.91, "refractive_index_at_589_nm_by_polarisation": {"at 29° from a": 1.85, "at 51° from c": 1.93, "along b": 1.96}, "birefringence_at_long_wavelengths": 0.098, "birefringence_at_589_nm": 0.106, "abbe_number": 21, "onset_of_direct_absorption_at_1_per_μm_eV": 4.01, "onset_above_band_gap_eV": 0.01, "onset_of_direct_absorption_at_10_per_μm_eV": 4.57, "direct_absorption_at_589_nm_per_μm": 0, "efficiency_of_an_ideal_solar_cell_0.5_μm_thick_by_direct_absorption_percent": 0.0}, "structure": {"cell": {"a": 13.422, "b": 9.599, "c": 6.849, "beta": 112.04}, "sites": [["Ni", "4c", 0.25, 0.25, 0], ["V", "8f", 0.1046, 0.0315, 0.1941], ["O", "8f", 0.059, 0.0477, 0.4257], ["O", "8f", 0.1153, 0.3337, 0.7884], ["O", "8f", 0.1269, 0.3954, 0.4157], ["O", "8f", 0.1563, 0.1833, 0.1704], ["O", "8f", 0.2083, 0.0714, 0.8234], ["H", "8f", 0.1018, 0.4296, 0.8197], ["H", "8f", 0.1131, 0.3376, 0.6433], ["H", "8f", 0.1345, 0.326, 0.3177], ["H", "8f", 0.199, 0.43, 0.4939]], "relaxed_in": "r²SCAN+U (U = 2.4 eV on Ni and 1 eV on V)", "starting_structure": "a calculated one from the Materials Project"}, "ground_state": {"method": "r²SCAN+U", "program": "dft", "energy_above_hull_meV_per_atom": 15, "magnetic_order": "antiferromagnetic", "kind_of_order_is_decided_in_this_method": false}, "notes_on_the_results": {"notes": ["Every transition is moved up by 1.15 eV, which makes the least direct gap 4.01 eV, as in HSE06. That is also its band gap, to within 0.02 eV.", "The transition across r²SCAN+U's least direct gap, at a point near k = (0.08, 0.44, 0.07), is weak: its Kane energy 2|p|²/m is 0.05 eV, as a mean over polarisations. The first transition at that point whose mean Kane energy is 1 eV or more lies 2.80 eV higher.", "The polarisations' onsets lie close together: their spread, from where one reaches 1 per μm to where all do, is 0.04 eV.", "Up to 11 eV, the mean ε₂, smoothed, has peaks of 3.9 at 5.8 eV and 3.1 at 7.7 eV.", "The remaining notes are on the crystal's structure and ground state.", "The magnetic order is undecided, since the lowest states are too close to rank with confidence.", "The gap depends on the order: in r²SCAN+U and on the same k-points, another state, with a net moment of 2.0 μB per formula unit, has a gap that is 0.10 eV narrower."]}, "run_times": {"this_property": ["HSE06 single point with band energies (42 atoms, 3×3×3 k-mesh, bands at 7 k-points, spin-polarised): 2.2 min on 16 vCPUs (AMD EPYC).", "r²SCAN+U single point with independent-particle optics, 2 runs (42 atoms, 120 k-points, spin-polarised): 3.9 min (1 k-point for the optics, 89 empty bands) and 74 min (131 empty bands) on 16 vCPUs (AMD EPYC).", "Together these used 21 vCPU-hours."]}}